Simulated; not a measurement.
{"formula": "LaY2Mg3Pt3", "space_group": "Amm2", "property": "plasma frequency and Fermi velocity", "method": {"name": "r²SCAN", "program": "The DFT code and BoltzTraP2 26.3.1", "known_error": "In our tests on 28 metals, its plasma frequencies missed the measured ones by 13% in the median and were mostly too high, most of all in the magnets Fe and FeSn, at 1.7 and 2.6 times the measured."}, "notes": ["BoltzTraP2 interpolated the bands from 462 irreducible k-points. The sums over the Fermi surface are at 300 K, without spin–orbit coupling. The plasma frequency is Drude's, unscreened. All electrons are taken to have one mean free path λ, which isn't calculated. Correlations that make electrons heavier are left out."], "values": {"plasma_frequency_eV": 3.02, "rms_fermi_velocity_1e5_m_per_s": 3.32, "resistivity_times_mean_free_path_1e-16_ohm_m2": 19.7, "lowest_plasma_frequency_eV": 2.37, "highest_plasma_frequency_eV": 3.91, "resistivity_times_mean_free_path_along_best_axis_1e-16_ohm_m2": 11.7, "resistivity_times_mean_free_path_along_worst_axis_1e-16_ohm_m2": 33.1}, "structure": {"cell": {"a": 4.096, "b": 12.817, "c": 7.533}, "sites": [["La", "2a", 0, 0, 0], ["Y", "4d", 0, 0.2041, 0.3756], ["Mg", "2b", 0.5, 0, 0.3455], ["Mg", "4e", 0.5, 0.1232, 0.6985], ["Pt", "2a", 0, 0, 0.5741], ["Pt", "4e", 0.5, 0.1699, 0.0822]], "relaxed_in": "r²SCAN", "starting_structure": "a calculated one from the Open Quantum Materials Database"}, "ground_state": {"method": "r²SCAN", "program": "dft", "energy_above_hull_meV_per_atom": 11, "magnetic_order": "none"}, "notes_on_the_results": {"notes": ["The plasma frequency is 3.91 eV along a, 2.52 along b and 2.37 along c, with a root mean square of 3.02. On their own k-mesh, these sums have 0.69 states per eV and atom at the Fermi level.", "The resistivity times λ is 11.7 × 10⁻¹⁶ Ω m² along a, 27.3 along b and 33.1 along c, with a harmonic mean of 19.7."]}, "run_times": {"this_property": ["r²SCAN single point with band energies (9 atoms, 224 k-points, bands at 81 k-points): 25 s on 4 vCPUs (AMD EPYC).", "r²SCAN single point with band energies, 4 runs (9 atoms, 224 k-points): from 13 s (bands at 189 k-points) to 32 s (bands at 320 k-points) on 16 vCPUs (AMD EPYC), summing to 91 s.", "BoltzTraP2, band interpolation and Boltzmann transport, 3 runs (9 atoms): from 3 s (6 bands, 81 irreducible k-points) to 6 s (7 bands, 462 irreducible k-points) on 4 vCPUs (AMD EPYC), summing to 13 s.", "Together these used 27 vCPU-minutes."]}}